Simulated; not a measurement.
{"defect": "a dangling bond on Si, backed by three Si", "passivant": "P in place of the Si", "place": "0.8 Å into the Si₀.₇₅Ge₀.₂₅ from interface 2, strained Si₀.₇₅Ge₀.₂₅(001) under SiO₂", "stack": "SiO₂ on strained Si₀.₇₅Ge₀.₂₅(001)", "series": ["one dangling bond's passivants (at H110, a dangling bond on Si, backed by three Si) in a stack of SiO₂ on strained Si₀.₇₅Ge₀.₂₅(001), by the passivant", "P in place of the Si on the dangling bonds in a stack of SiO₂ on strained Si₀.₇₅Ge₀.₂₅(001)", "P in place of the X (X is the site's own atom), at the dangling bond that H110 leaves in a stack of SiO₂ on Si(001) (model 3), and in stacks of the same bonding, by the channel's share of Ge"], "model": "The clean cell has 208 atoms and is 10.9 × 10.9 Å in the plane. It repeats 18 Å of Si₀.₇₅Ge₀.₂₅ and 12 Å of amorphous SiO₂, with no vacuum. In the plane the Si₀.₇₅Ge₀.₂₅ has r²SCAN's lattice constant of Si (a = 5.444 Å). The alloy is ordered, but its atoms that bond to the film's anions are all Si, and so are those that bear H. Its band edges are those of a 16-atom cell of another order, which in r²SCAN lay within 0.06 eV (about 10% of the gap) of the mean of six random 64-atom ones. The film is one small, fully bonded network of about 2.2 g/cm³, which stands in for the glass. The channel's atoms with one, two and three bonds to O number 2, 5 and 2 at interface 1, and 2, 5 and 0 at interface 2. The cell has the bonds of a model of SiO₂ on Si(001). That is one of 48 networks that were annealed by switching bonds under a model of springs, with six H atoms on chosen sorts of site. The learned potential PET-MAD relaxed the lowest, and r²SCAN chose among eight for a low energy, a clean gap, a small field in the channel and a usual density. The cell was aged until 47 anneals and pushes with PET-MAD proposed nothing that r²SCAN put 0.01 eV lower. r²SCAN then relaxed its atoms and its period. A real interface has many local structures, and this is only one. The disorder of so small a cell leaves a built-in field of about 0.5 V/nm in the film, in HSE06, which shifts its levels with depth. The alloy's order has two planes of pure Si and two of half Ge in turn, which a trend with depth will follow. The three planes beside interface 2 have no Ge.", "method": "Plane-wave PAW DFT in our DFT code, with waves that fade out about a cutoff of 510 eV and end at 561, the one k-point (¼, ¼, ¼) and 0.01 eV of Gaussian smearing. The meta-GGA r²SCAN and the screened hybrid HSE06 each relaxed all the atoms, at a fixed lattice. The learned potential PET-MAD, which knows no charge, relaxed 12 starts of the bare defect and 16 with the passivant, and proposed their forms. Rough neutral single points, and then the relaxed states' orbitals, suggested which charges could be stable with the Fermi level between about -1.6 and 2.5 eV on HSE06's scale below. No charge past ±4 was tried, nor past ±2 in a cell that differs from the clean one only by an O atom or an added H. r²SCAN relaxed the likeliest forms, and any that were built by rule, with the charge +1, 0 or −1 when bare and +2, +1, 0, −1 or −2 with the passivant. HSE06 relaxed the lowest of them, and further starts. Each charge's lowest state was then solved again with a free spin and a search for lower electronic states. A charge counts only if it stays at the defect, and its periodic images are removed by this study's own solution of Komsa and Pasquarello's model for layered dielectrics. The single points are only of the charges that HSE06 holds. So small a cell can't show a shallow level. A layer's band edges are calculated apart, in the same functional on a k-mesh, and lined up by the potential at its inner atoms. They are the bulk material's, and lack a thin layer's confinement, though a monolayer's are those of the lone sheet. A crystal's have r²SCAN's shift from spin–orbit coupling, which nothing else has, and a glass's lie in the tails of its bands. No energy has vibrations or temperature.", "known_errors": "Against 10 measured activation energies of H₂'s reaction with dangling bonds and of the H's loss, with zero-point terms, HSE06 was 0.35 eV off on average (16% of their size). That missed our marks, but beat predicting no change between like cases. The others' mean misses were: HISS 0.36 eV (17%), r²SCAN 0.39 eV (18%). At the Si and Ge of a channel, its barriers counted from H₂ in the gas were on average 0.33 eV too low (21%), and its energies to free an H atom 0.48 eV too high (18%). Some of the measured barriers count from H₂ dissolved in the oxide, which could move that first error by 0.1 eV (6%) either way. Those are all in Si, SiGe, SiC or SiO₂, and no other material's, passivant's or step's energy was checked. r²SCAN's anharmonic X–H stretches were on average 2.6% from 12 measured ones, some of them on free surfaces. That failed our check, as it did no better between like cases than predicting no change. Against 10 measured levels of dangling bonds at Si and SiC under SiO₂, HSE06 was 0.58 eV off on average (28% of the gap). That failed our check, as it did no better between like cases than predicting no change. On Si its +1/0 levels were on average 0.31 eV too low (28%), and its 0/−1 levels 0.13 eV too high (12%). On SiC those of a C adatom over a second-layer C, which may not be the measured centre, were 2.01 eV too high (62%). Against 46 measured levels of main-group defects in bulk crystals, placed in the middle of such stacks' channels, HSE06 gave a value for 43, and was 0.13 eV off on average (7% of the gap). That missed our marks, but beat predicting no change between like cases. Against 24 measured levels of transition metals placed likewise, HSE06 was 0.18 eV off on average (13% of the gap). That passed our check. Against 9 measured levels in insulators, which are less surely assigned, HSE06 gave a value for 7, and was 0.54 eV off on average (8% of the insulator's calculated gap), mostly too low. That missed our marks, but beat predicting no change between like cases. Against 36 measured valence offsets at insulators, HSE06 was 0.73 eV off on average (36% of their size), mostly too low. That missed our marks, but beat predicting no change between like cases. HSE06's isotropic hyperfine couplings were a median of 22% from 9 measured ones. That missed our marks, but beat predicting no change between like cases. A 4×4 k-mesh moved r²SCAN's formation energies of seven defects by up to 0.03 eV (about 1%) in a stack on Si that is 12 Å wide, and a Si vacancy's by 0.18 eV (about 5%) in one of 11 Å. The search for forms had one round unless the method says two, and it can miss a lower one, above all in a glass. After one round, a harder search put some charge over 0.1 eV lower in r²SCAN in 18 of 70 random defects, by 0.55 eV on average (19% of those formation energies) and up to 1.3. After two, a third round did so in 8 of 50 others, by 0.47 eV on average (23% of those formation energies) and up to 1.0. A state with fewer than two unpaired electrons had our DFT code's light search for lower electronic states, and its standard one lowered none of 180 such states. In 139 defects, VASP's r²SCAN levels on the same structures differed by 0.02 eV on average (0.8% of the first layer's HSE06 gap). In 73 cases drawn at random, a wider search from another seed found a passivated form over 0.1 eV lower in r²SCAN for 21, by up to 3.44 eV (74% of its binding energy). In 69 cases, VASP's r²SCAN binding energy on the same structures differed by 0.03 eV on average (0.5%).", "notes": ["Bare: At a level outside the gap of Si₀.₇₅Ge₀.₂₅, one of the two charges would in time give its carrier to those bands. It stays at the defect here, since this thin cell's gap is wider or its own atoms hold it.", "With the passivant: Other charges were tried only in r²SCAN, which gave none that HSE06 took up. This cell can't show a shallow level."], "conventions": "Edges, levels and orbitals count from each functional's own valence edge of Si₀.₇₅Ge₀.₂₅, where that layer comes nearest to the bare defect. A built-in field makes that edge vary with depth, which moves any energy that changes the charge. A binding energy is what it takes to remove the passivant, and a reaction energy is negative where passivation gives energy off. A solid element has its r²SCAN structure, a dense k-mesh, and no spin unless it's Cr, Mn, Fe, Co or Ni. An energy at an edge or at mid-gap has the Fermi level there in Si₀.₇₅Ge₀.₂₅, and each defect in its lowest held charge. Atoms keep their numbers in the clean stack, added ones follow those, and z runs across the layers. Each near atom is at its periodic image nearest the defect, so a bond may cross the cell's edge. An IAO charge is an atom's charge in our DFT code's intrinsic atomic orbitals.", "band_edges_eV": {"HSE06": {"Si₀.₇₅Ge₀.₂₅": {"valence": 0.0, "conduction": 0.91}, "amorphous SiO₂": {"valence": -4.39, "conduction": 3.08}}, "HISS": {"Si₀.₇₅Ge₀.₂₅": {"valence": 0.0, "conduction": 1.17}, "amorphous SiO₂": {"valence": -4.91, "conduction": 3.64}}, "TASK": {"Si₀.₇₅Ge₀.₂₅": {"valence": 0.0, "conduction": 0.84}, "amorphous SiO₂": {"valence": -4.13, "conduction": 4.37}}, "r²SCAN": {"Si₀.₇₅Ge₀.₂₅": {"valence": 0.0, "conduction": 0.57}, "amorphous SiO₂": {"valence": -3.77, "conduction": 2.59}}, "G₀W₀ from HSE06, in the bulk crystal, on HSE06's scale, with no like correction to the defect's levels": {"known_error": "G₀W₀'s edges aren't shown to be better than the hybrids'. It has no vertex terms or vibrations, its gap of Si is 1.41 eV, or 26% over the 1.12 measured at room temperature, and a start from r²SCAN made seven crystals' gaps 6 to 15% narrower.", "Si₀.₇₅Ge₀.₂₅": {"valence": -0.55, "conduction": 0.63}}}, "reaction_energy_at_mid-gap_eV": {"exchanging atoms with black P and Si": {"HSE06": -1.3, "HISS": -1.3, "r²SCAN": -1.27}}, "effect on the gap of Si₀.₇₅Ge₀.₂₅": {"bare, it has a deep level in the gap; with the passivant, it is neutral across the gap": ["HSE06", "HISS", "r²SCAN"]}, "lowest_held_charges_as_the_Fermi_level_rises_through_that_gap": {"bare": {"HSE06": ["0", "−1"], "HISS": ["0", "−1"], "TASK": ["0", "−1"], "r²SCAN": ["0", "−1"]}, "passivated": {"HSE06": ["0"], "HISS": ["0"], "r²SCAN": ["0"]}}, "charge_transition_levels_eV": {"bare": {"+1/0": {"HSE06": -0.31, "HISS": -0.24, "TASK": -0.58}, "0/−1": {"HSE06": 0.68, "HISS": 1.0, "TASK": 0.53, "r²SCAN": 0.44}}, "passivated": "No deep level was found."}, "agreement_of_the_functionals": {"all_give_the_reaction_with_the_elements_one_sign": true, "all_give_one_effect_on_the_gap": true}, "bare_at_mid-gap_in_HSE06": [{"charge": "0", "net_spin_moment_mu_B": 1, "atoms": [{"atom": "Si7", "bonds_angstrom": {"Si15": 2.346, "Si16": 2.351, "Si8": 2.411}, "bond_angles_degrees": [109.3, 109.7, 110.1], "iao_charge": -0.02, "iao_charge_in_the_clean_stack": 0.1}], "largest_move_of_a_host_atom_angstrom": {"within 5 Å": 0.09, "beyond": 0.06}, "hirshfeld_spins": {"Si7": 0.56}, "hyperfine_couplings_MHz": [{"atom": "Si7", "isotope": "Si-29", "isotropic": -278.1, "principal_values": [-415.8, -210.5, -208.0]}, {"atom": "Si23", "isotope": "Si-29", "isotropic": -43.3, "principal_values": [-47.4, -42.2, -40.4]}, {"atom": "Si24", "isotope": "Si-29", "isotropic": -38.6, "principal_values": [-42.5, -37.6, -35.8]}, {"atom": "Si8", "isotope": "Si-29", "isotropic": -15.1, "principal_values": [-25.7, -10.8, -8.6]}], "localised_orbitals": [{"eV": -0.5, "spin": "up", "filling": 1.0, "share_on_the_near_atoms": 0.47, "largest_shares": {"Si7": 0.24}}, {"eV": 0.91, "spin": "down", "filling": 0.0, "share_on_the_near_atoms": 0.67, "largest_shares": {"Si7": 0.34, "Si8": 0.06}}], "included_correction_for_periodic_images_eV": 0.0}], "passivated_in_HSE06": [{"charge": "0", "net_spin_moment_mu_B": 0, "atoms": [{"atom": "P209", "bonds_angstrom": {"Si15": 2.314, "Si16": 2.322, "Si8": 2.352}, "bond_angles_degrees": [104.4, 104.4, 105.2], "iao_charge": -0.25}], "new_bonds_angstrom": {"Si8–P209": 2.35, "Si15–P209": 2.31, "Si16–P209": 2.32}, "largest_move_of_a_host_atom_angstrom": {"within 5 Å": 0.11, "beyond": 0.15}, "included_correction_for_periodic_images_eV": 0.0, "near_atoms_angstrom": {"P209": [0.0, 0.0, 0.0], "Si15": [-1.77, 0.83, 1.24], "Si16": [0.85, -1.73, 1.29], "Si8": [1.63, 1.7, 0.09], "O185": [1.87, 2.18, -1.48], "O175": [-2.22, -2.15, -0.98], "O186": [-0.36, -2.11, -2.84], "Si23": [-0.59, 2.21, 2.73], "Si24": [2.26, -0.53, 2.71], "Si128": [-1.95, -2.05, -2.58], "Si11": [3.52, 0.83, 1.27], "Si14": [0.82, 3.5, 1.4], "Si4": [-3.47, 1.94, -0.05], "Si6": [1.96, -3.52, 0.16], "O146": [2.22, -1.49, -3.04], "O167": [-2.6, -0.68, -3.15], "Si20": [-3.21, -0.57, 2.55]}}], "charges_tried_and_not_held_with_the_passivant": {"r²SCAN": {"+2": "a hole lay in the stack's own filled states, wholly or in part", "+1": "a hole lay in the stack's own filled states, wholly or in part", "−1": "an electron lay in the stack's own empty states, wholly or in part", "−2": "an electron lay in the stack's own empty states, wholly or in part"}}, "run_times": ["r²SCAN relaxation in our DFT code, 10 runs (207 to 208 atoms): 37 to 139 s each on 16 vCPUs (AMD EPYC).", "search of the defect's forms with the learned potential PET-MAD, 2 runs (207 atoms): 106 to 234 s each on 16 vCPUs (AMD EPYC).", "r²SCAN single point with a search for lower states in our DFT code, 6 runs (207 to 208 atoms): 78 to 236 s each on 16 vCPUs (AMD EPYC).", "r²SCAN rough single points on the proposed forms in our DFT code, 3 runs (207 atoms): 39 to 75 s each on 16 vCPUs (AMD EPYC, Intel Xeon).", "HSE06 relaxation in our DFT code, 3 runs (207 to 208 atoms): 174 to 420 s each on 16 vCPUs (AMD EPYC).", "HSE06 single point with a search for lower states in our DFT code, 2 runs (207 to 208 atoms): 30 to 34 s each on one H100.", "HSE06 relaxation in our DFT code (207 atoms): 17 s on one H200.", "HSE06 single point with a search for lower states in our DFT code, 3 runs (207 atoms): 27 to 39 s each on one H200.", "HISS single point with a search for lower states in our DFT code, 4 runs (207 to 208 atoms): 49 to 67 s each on one H200.", "TASK single point with a search for lower states in our DFT code, 4 runs (207 to 208 atoms): 84 to 272 s each on 16 vCPUs (AMD EPYC).", "r²SCAN relaxation in our DFT code, 8 runs (207 atoms): 10 to 26 s each on one H100.", "r²SCAN single point with a search for lower states in our DFT code (207 atoms): 11 s on one H100.", "HSE06 relaxation in our DFT code (207 atoms): 16 s on one H100.", "HISS single point with a search for lower states in our DFT code (207 atoms): 45 s on one H100."]}